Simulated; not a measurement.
{"formula": "Y2MgCu9", "space_group": "R-3m", "property": "orbital make-up of the electronic states", "method": {"name": "r²SCAN, with Löwdin's projections of the states", "program": "our DFT code", "known_error": "In our tests on 61 crystals, our DFT code and VASP agreed within 0.05 eV on a centre and 1 point on a share nine times in ten, but another choice of orbitals often changes a share by 10 to 60% of itself, and typically moves a centre by 0.1 eV, or by 0.3 for an early metal's d and 0.7 for a metal's p."}, "notes": ["Our DFT code projects the states on free atoms' orbitals, made orthogonal by Löwdin's method, and our own script averages over energy, so counts and shares are approximate.", "A shell's centre is the mean energy of the middle 80% of its filled states, over all its element's atoms, and its marks are the means around their 10% and 90% points. Its count includes its share of the bonds, so a formally empty shell has one too.", "Energies are from the Fermi level, and states are counted down to −12 eV, or −17 for Y 4d. A shell may have gaps between its marks, so its centre is a mean and needn't be a level. Weight in a distant band can pull a mark far out, and the centre too.", "Densities of states are of both spins, and are converged to about 5%, except beside narrow peaks and in dips. Those at the Fermi level are averaged over about 0.1 eV, so beside a steep edge they take in its tail.", "The d shell of Y is wide enough to take in part of the neighbours' states, so its weight in the filled states and at the Fermi level can be too high."], "caution": "Some of these results are doubtful; see the notes after them.", "values": {"filled_shells": {"Y 4d": {"electrons_per_atom": 2.5, "centre_eV": -2.51, "lower_mark_eV": -5.1, "upper_mark_eV": -0.3}, "Cu 3d": {"electrons_per_atom": 9.8, "centre_eV": -3.22, "lower_mark_eV": -4.4, "upper_mark_eV": -2.1}}, "states_at_the_fermi_level_per_eV_per_atom": 0.48, "mean_states_per_eV_per_atom_in_ranges_from_the_fermi_level": {"−1.5 to 0 eV": 0.41, "−0.3 to 0 eV": 0.41, "0 to 0.3 eV": 0.45, "0 to 1.5 eV": 0.49}, "shares_at_the_fermi_level_percent": {"Y 4d": 36, "Cu 3d": 17, "the rest": 46}, "states_at_the_fermi_level_per_eV_per_atom_of_its_element": {"Y 4d": 1.05, "Cu 3d": 0.11}}, "structure": {"cell": {"a": 5.039, "c": 24.665}, "sites": [["Y", "6c", 0, 0, 0.1366], ["Mg", "3a", 0, 0, 0], ["Cu", "3b", 0, 0, 0.5], ["Cu", "6c", 0, 0, 0.3328], ["Cu", "18h", 0.1662, 0.8338, 0.2526]], "relaxed_in": "r²SCAN", "starting_structure": "a calculated one from the Alexandria database"}, "ground_state": {"method": "r²SCAN", "program": "our DFT code", "energy_above_hull_meV_per_atom": 92, "magnetic_order": "none"}, "notes_on_the_results": {"notes": ["Within 1.5 eV of the Fermi level the density of states, per eV and atom and averaged over about 0.1 eV, is highest (0.60) at +1.35 eV. Within 1.5 eV of the Fermi level it is lowest (0.26) at −1.30 eV.", "The rest of the states lies in shells that aren't named, such as most elements' outer s, or in no orbital, as between the atoms. At the Fermi level it is so large that the named shells are a poor description. Most metals' empty p shells aren't projected on, so their neighbours' counts and shares take in part of that weight."]}, "run_times": {"this_property": ["Our DFT code, r²SCAN single point with density of states (12 atoms, 8×8×8 k-mesh, 15×15×15 k-mesh for the density of states): 55 s on 16 vCPUs (Intel Xeon)."]}}